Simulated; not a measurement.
{"material": "Fd-3m LaNi₂(111) on P6₃/mmc Ti₂GaC(0001)", "family": "joints between two conductors", "design": {"substrate": "Ti2GaC", "film": "LaNi2", "fit": 1}, "method": "One abrupt interface between two stoichiometric slabs in vacuum, at 0 K, with the film strained to the substrate. Indices are on the axes of each space group's standard setting. Each crystal was relaxed beforehand in r²SCAN+rVV10 in VASP. The learned potential PET-MAD ranked its faces and endings, and with D3 chose the arrangement, and but for magnetic metals and some other magnets set the film's thinning and inner displacements and each slab's far face, which DFT holds as they are. r²SCAN+rVV10 in our DFT code (PAW, 480 eV, dipole correction) relaxed up to 6 Å on each side of the interface, and the same atoms of each slab alone, for up to three pairs of endings. The values are those of the pair with the highest work of separation less the cost of its two cuts, which is the potential's less what the bare slabs gain in DFT.", "check_against_measurements": {"summary": "The works were compared with published values for 30 pairs. The 6 pairs of solid elements, whose values rest on estimated surface energies, were 0.27 J/m² off (root mean square), but the 24 of a metal on a carbide, nitride or boride, mostly measured as liquid drops and then raised by 28% (the median by which the solid metals' calculated surface energies exceed their liquids' measured surface tensions), were 1.3 J/m² too high on average, and their differences hardly beat predicting none (1.15 against 1.26 J/m²). The work functions of 41 faces, nearly all of elements, were 0.31 eV off, and 0.11 eV too low on average. Works between other compounds, and the distance, are unchecked. About a fifth of the library was added after this comparison: most of its magnets, ordered alloys and semimetals, every crystal of over 24 atoms, and those with Pr, Nd or a noble gas.", "properties": {"work of separation": {"bar": "missed, with an error in a change of 1.18 J/m², against a bar of 0.45 and 1.44 for predicting no change", "least_change_taken_as_resolved": "1.45 J/m²"}, "contact potential": {"bar": "missed, with an error in a change of 0.41 eV, against a bar of 0.30 and 0.82 for predicting no change", "least_change_taken_as_resolved": "0.45 eV"}}}, "warnings": ["Nothing tests how far the two crystals would react in time, or whether this interface could be grown. Other faces, endings or oxygen contents can give very different values."], "substrate": {"formula": "Ti2GaC", "space_group": "P6_3/mmc", "lattice_lengths_A": [3.064, 3.064, 13.316], "face": "(0001)", "cells_in_the_ending": 1, "outer_planes_before_relaxing": "Ga, Ti at 2.2 Å", "on_the_relaxed_bare_face": "each element's outermost atom lies at a depth of 0.0 Å for Ga, 2.1 Å for Ti and 3.3 Å for C", "bare_work_function_eV": 4.54}, "film": {"formula": "LaNi2", "space_group": "Fd-3m", "lattice_lengths_A": [7.277, 7.277, 7.277], "face": "(111)", "cells_in_the_ending": 1, "outer_planes_before_relaxing": "Ni, La at 0.5 Å, Ni₃ at 2.1 Å", "on_the_relaxed_bare_face": "each element's outermost atom lies at a depth of 0.0 Å for La and 0.2 Å for Ni", "note": "The lattice lengths are the unstrained crystal's, and the bare levels the strained film's.", "bare_work_function_eV": 3.29}, "fit": "1 cell of LaNi₂(111) on 3 of Ti₂GaC(0001), with [1-10] along [1-100], in 24.4 Å² and 42 atoms; the film is strained by +3.1% and +3.1% in the plane and −3.4% along its normal", "values": {"work_of_separation_J_per_m2": 2.96, "shortest_distance_across_A": 2.43, "contact_potential_eV": -1.25}, "standard_errors": {}, "definitions": {"work_of_separation_J_per_m2": "The energy to part the interface into two relaxed slabs, with the film still strained.", "shortest_distance_across_A": "The shortest distance between an atom of the substrate and one of the film.", "contact_potential_eV": "The film's work function less the substrate's, on the bare faces that join."}, "search": ["the learned potential PET-MAD, with D3's dispersion, relaxed 32 placings of 4 pairs of endings, and has a work of separation of 3.28 J/m² for this one", "Ti₂GaC ends, before relaxing and in one cell of its face, in Ga, Ti at 2.2 Å", "LaNi₂ ends, before relaxing and in one cell of its face, in Ni, La at 0.5 Å, Ni₃ at 2.1 Å"], "other_endings": ["in the same DFT with Ti₂GaC ending in Ti, C at 1.1 Å, Ti at 2.3 Å, which ranks 0.10 J/m² behind: contact potential −1.55 eV and work of separation 2.92 J/m², with a bare work function of 4.83 eV for Ti₂GaC and Ni–Ti nearest across (its joined cell's furthest atom, of La, moved 0.13 Å)", "in the same DFT with LaNi₂ ending in La, Ni₃ at 1.6 Å, which ranks 1.08 J/m² behind: contact potential −2.12 eV and work of separation 1.86 J/m², with a bare work function of 2.42 eV for LaNi₂ and Ni–Ga nearest across (its joined cell's furthest atom, of Ga, moved 0.90 Å)"], "bonding": "shortest distance across 2.43 Å (Ni–Ga, the film's atom first); contacts within 1.17 times their covalent radii and 0.7 Å of both atoms' shortest: Ni–Ga 12.3 per nm² at 2.43 Å", "structure": {"cell_A": [[0.0, 5.308, 0.0], [-4.597, -2.654, 0.0], [0.0, 0.0, 38.4]], "symbols": "Ti C Ti Ga Ti C Ti Ga Ti C Ti Ga Ti C Ti Ga Ti C Ti Ga Ti C Ti Ga La Ni Ni Ni La Ni La Ni Ni Ni La Ni La Ni Ni Ni La Ni", "substrate_atoms": 24, "positions_from_the_learned_potential_A": [[-3.06, 1.77, 7.08], [-3.06, -0.0, 8.23], [-1.53, 0.89, 9.37], [-3.06, 1.77, 11.53], [-1.54, 0.87, 13.7], [-3.05, -0.01, 14.83], [-3.07, 1.76, 15.95], [-1.55, 1.7, 18.18], [-4.6, -0.88, 7.08], [-4.59, 2.65, 8.23], [-3.06, 3.54, 9.37], [0.0, 1.77, 11.53], [-3.06, 3.54, 13.7], [-0.02, 5.29, 14.83], [-0.0, 1.77, 15.9], [-3.77, 3.12, 18.18], [-1.53, 4.42, 7.08], [-1.53, 2.65, 8.23], [-4.59, 0.89, 9.37], [-1.53, 4.42, 11.53], [-0.01, 3.54, 13.7], [-1.54, 2.67, 14.83], [-1.53, 4.42, 16.1], [-3.89, 0.48, 18.18], [-3.07, 1.76, 31.32], [-0.8, 3.12, 29.86], [-3.04, -0.9, 29.87], [-0.8, 0.4, 29.86], [-3.08, 1.76, 28.25], [-1.55, 4.41, 27.85], [-0.02, 1.76, 27.4], [-2.31, 0.43, 25.84], [-0.02, 4.42, 25.84], [-2.32, 3.09, 25.84], [-0.02, 1.76, 24.25], [-3.08, 1.76, 23.87], [-1.55, 4.41, 23.31], [-3.82, 3.04, 21.85], [-1.6, 1.76, 21.85], [-3.81, 0.48, 21.85], [-1.53, 4.42, 20.1], [-0.01, 1.76, 20.03]], "relaxed_positions_A": [[-3.06, 1.77, 7.08], [-3.06, -0.0, 8.23], [-1.53, 0.89, 9.37], [-3.06, 1.77, 11.53], [-1.54, 0.88, 13.71], [-3.05, -0.01, 14.85], [-3.06, 1.77, 15.97], [-1.53, 1.71, 18.19], [-4.6, -0.88, 7.08], [-4.59, 2.65, 8.23], [-3.06, 3.54, 9.37], [0.0, 1.77, 11.53], [-3.06, 3.54, 13.71], [-0.01, 5.3, 14.84], [0.0, 1.77, 15.92], [-3.79, 3.12, 18.2], [-1.53, 4.42, 7.08], [-1.53, 2.65, 8.23], [-4.59, 0.89, 9.37], [-1.53, 4.42, 11.53], [-0.01, 3.54, 13.71], [-1.53, 2.67, 14.84], [-1.53, 4.42, 16.08], [-3.89, 0.47, 18.21], [-3.07, 1.76, 31.37], [-0.79, 3.12, 29.91], [-3.04, -0.9, 29.92], [-0.79, 0.4, 29.91], [-3.08, 1.75, 28.3], [-1.55, 4.41, 27.9], [-0.02, 1.76, 27.45], [-2.31, 0.43, 25.89], [-0.02, 4.41, 25.89], [-2.32, 3.08, 25.89], [-0.01, 1.76, 24.28], [-3.08, 1.76, 23.91], [-1.55, 4.41, 23.38], [-3.8, 3.02, 21.88], [-1.62, 1.77, 21.88], [-3.8, 0.51, 21.87], [-1.55, 4.41, 20.14], [-0.01, 1.76, 20.09]], "largest_force_eV_per_A": 0.01}, "run_times": ["structure search with the learned potential PET-MAD and D3 (42 atoms): 112 s on 16 vCPUs (AMD EPYC).", "r²SCAN+rVV10 relaxation of a slab in our DFT code, 5 runs (18 to 42 atoms): 53 to 130 s each on 16 vCPUs (Intel Xeon).", "r²SCAN+rVV10 single point of a slab in our DFT code, 5 runs (18 to 42 atoms): 64 to 259 s each on 16 vCPUs (Intel Xeon).", "r²SCAN+rVV10 relaxation of a slab in our DFT code (42 atoms): 302 s on 16 vCPUs (Intel Xeon).", "r²SCAN+rVV10 single point of a slab in our DFT code, 2 runs (18 to 42 atoms): 178 to 1,097 s each on 16 vCPUs (Intel Xeon).", "r²SCAN+rVV10 relaxation of a slab in our DFT code (18 atoms): 121 s on 16 vCPUs (Intel Xeon)."]}